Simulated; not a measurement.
{"formula": "AcBrF2", "space_group": "Cmcm", "property": "electric field gradients and quadrupole couplings", "method": {"name": "r²SCAN", "program": "dft", "known_error": "In our tests on 74 crystals, 83 quadrupole couplings of various elements lay typically 10% from the measured ones, and within 25% four times in five, though small ones can be far off."}, "notes": ["The gradients are for atoms at rest. Vzz is the tensor's principal value of largest size. A coupling is the size of eQVzz/h, for the isotope's tabulated quadrupole moment Q (Stone, IAEA, INDC(NDS)-0833, 2021).", "We haven't compared a gradient at Ac with measurement, so the known error doesn't cover it.", "The values leave out spin–orbit coupling.", "The remaining notes are on the crystal's structure and ground state.", "The gap of a halide in r²SCAN is typically 25 to 35% too narrow, by our tests."], "caution": "Some of these results are doubtful; see the notes after them.", "structure": {"cell": {"a": 4.229, "b": 11.354, "c": 7.356}, "sites": [["Ac", "4c", 0, 0.2238, 0.25], ["Br", "4c", 0, 0.9445, 0.25], ["F", "8f", 0, 0.3129, 0.5652]], "relaxed_in": "r²SCAN", "starting_structure": "a calculated one from the Alexandria database"}, "values": {"sites": {"Ac": {"Vzz_1e21_V_per_m2": 36.9, "asymmetry": 0.19}, "Br": {"Vzz_1e21_V_per_m2": 10.1, "asymmetry": 0.95, "Vzz_axis": "along b (towards a neighbouring Ac)", "isotope": "79Br", "quadrupole_coupling_size_MHz": 75.3, "highest_NQR_line_MHz": 42.9}, "F": {"Vzz_1e21_V_per_m2": -2.35, "asymmetry": 0.16}}}, "ground_state": {"method": "r²SCAN", "program": "dft", "energy_above_hull_meV_per_atom": 22, "magnetic_order": "none"}, "notes_on_the_results": {"notes": ["By Löwdin's projections, Br's p orbital along the axis of Vzz holds 1.72 electrons, and the two across it 1.82 each on average. These counts move charge from anions to cations, so they compare only between sites with like neighbours, and to about 0.03 electron. In our tests an imbalance of under 0.2 electron followed the gradient poorly.", "Where the asymmetry is near 1, Vzz's sign and axis say little.", "The remaining notes are on the crystal's structure and ground state.", "The crystal lies 22 meV per atom above another structure of this formula, one from our own calculations in space group R-3m."]}, "run_times": {"this_property": ["r²SCAN single point with electric field gradients (8 atoms, 240 k-points): 22 s on 4 vCPUs (Intel Xeon).", "r²SCAN single point (8 atoms, 240 k-points): 31 s on 4 vCPUs (Intel Xeon).", "Together these used 3.5 vCPU-minutes."]}}